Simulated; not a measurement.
{"formula": "BaFeF4", "space_group": "Cmc2_1", "property": "piezoelectric response", "method": {"name": "PBEsol+U (U = 3.5 eV on Fe), from the Berry phases and stresses of strained cells, the Born charges and the vibrations at Γ, at 0 K, in its magnetic order and averaged over that order's domains", "program": "dft", "known_error": "In our tests of r²SCAN on three crystals like wurtzite, d₃₃ was 2 to 20% from the measured one, and a soft crystal's coefficients, or those whose electrons' and atoms' parts largely cancel, can be much further off; none of those tests was in PBEsol+U."}, "notes": ["The coefficients are the independent ones of one structural domain, in Voigt's notation, with x along a and y in the plane of a and b. e is for a held strain, and d for a free crystal.", "The remaining notes are on the crystal's structure and ground state.", "In our tests on five chlorides and bromides, the gap in r²SCAN with a U was up to 1.5 eV too narrow. We have tested no fluoride, whose gap may be several eV too narrow.", "r²SCAN+U can choose the wrong magnetic order, or give one to a crystal that really has none."], "values": {"largest_longitudinal_e_C_per_m2": 0.43, "largest_longitudinal_d_pC_per_N": 10.2, "largest_shear_d_pC_per_N": 25.8, "size_of_hydrostatic_d_pC_per_N": 5.6, "largest_longitudinal_g_mV_m_per_N": 103, "largest_thickness_coupling_k2_percent": 2.9, "largest_shear_thickness_coupling_k2_percent": 8.6, "largest_clamped_film_e31f_C_per_m2": 0.69, "largest_harvesting_figure_GPa": 3.9, "e_C_per_m2": {"e15": -0.05, "e24": 0.5, "e31": 0.02, "e32": -0.18, "e33": -0.43}, "d_pC_per_N": {"d15": -1.9, "d24": 25.8, "d31": 3.9, "d32": 0.7, "d33": -10.2}, "elastic_constants_GPa": {"C11": 143, "C12": 39.3, "C13": 54.9, "C22": 74.7, "C23": 37.8, "C33": 65.7, "C44": 19.5, "C55": 27.7, "C66": 24.4}}, "structure": {"cell": {"a": 4.293, "b": 14.907, "c": 5.719}, "sites": [["Ba", "4a", 0, 0.1509, 0], ["Fe", "4a", 0, 0.4124, 0.035], ["F", "4a", 0, 0.0826, 0.5392], ["F", "4a", 0, 0.302, 0.2385], ["F", "4a", 0, 0.3248, 0.7627], ["F", "4a", 0, 0.4677, 0.3867]], "relaxed_in": "r²SCAN+U (U = 2.5 eV on Fe)", "starting_structure": "a measured one from the Crystallography Open Database"}, "ground_state": {"method": "r²SCAN+U", "program": "dft", "energy_above_hull_meV_per_atom": 0, "magnetic_order": "antiferromagnetic"}, "notes_on_the_results": {"notes": ["Perturbation theory here doesn't take r²SCAN+U with spin, so the crystal was relaxed again in PBEsol+U, with a U of 3.5 eV on Fe. These results are for that crystal, and the structure that is given is the one from which it began. The new cell is 1.2% smaller, and its gap on the k-mesh is 3.16 eV. Part of any difference from a crystal whose values are in another functional is then the functional's.", "The longitudinal e is largest in size along c, at −0.43 C/m². Of that, −0.03 comes from the electrons with the atoms held, and −0.40 from the atoms' shifts, to which the vibration at 91 cm⁻¹ (62% F, 20% Ba and 18% Fe, by kinetic energy) gives −0.48.", "A plate's most nearly longitudinal thickness vibration has a coupling k² of up to 2.9%, with the plate's normal along c. Along it, the static permittivity with the cell held is 10.7, and the stiffness against stretching is 66 GPa. A shear thickness vibration's k² is up to 8.6%, with the normal along b.", "In a film that its substrate holds in the plane, the transverse coefficient e₃₁,f, which is the charge on its faces for a stretch in the plane, is up to 0.69 C/m² in size, with the film's normal along (x, y, z) = (0.00, 0.80, 0.61). The harvesting figure e₃₁,f²/ε is up to 3.9 GPa, with the normal along (x, y, z) = (0.00, 0.78, 0.63), where the film's relative permittivity is 13.7.", "In size, the largest longitudinal d is 10.2 pC/N, along c. The largest voltage coefficient g of a plate with electrodes on its faces, which is d over the free crystal's permittivity, both along its normal, is 103 mV m/N, along c. The largest shear coefficient of any cut is 25.8 pC/N in size, with the field along b, and the shear in a plane that contains the field. The hydrostatic coefficient, which is the polarisation that an equal pressure on all sides gives, is 5.6 pC/N in size. For a field along the polar axis, in whichever sense gives the larger result, the least of the three principal strain coefficients is −3.9 pC/N."]}, "run_times": {"this_property": ["PBEsol+U single point, 4 runs (24 atoms, spin-polarised): from 13 s (18 k-points, light settings) to 26 s (24 k-points) on 4 vCPUs (AMD EPYC), summing to 81 s.", "PBEsol+U single point (24 atoms, 120 k-points, spin-polarised): 38 s on 16 vCPUs (AMD EPYC).", "PBEsol+U search for the lowest filling of the orbitals, 2 runs (24 atoms, 8 k-points, spin-polarised, light settings): 7 to 57 s each on 4 vCPUs (AMD EPYC).", "PBEsol+U relaxation (24 atoms, 24 k-points, spin-polarised, 8 steps): 55 s on 16 vCPUs (AMD EPYC).", "PBEsol+U single point with band energies, 2 runs (24 atoms, 120 k-points, spin-polarised): 52 s (bands at 85 k-points) and 73 s (bands at 19 k-points) on 16 vCPUs.", "PBEsol+U DFPT Γ-point phonons, permittivity and Born charges with their ground state (24 atoms, 24 k-points, spin-polarised): 68 min on 16 vCPUs (Intel Xeon).", "PBEsol+U single point with Berry-phase polarisation, 9 runs (24 atoms, 60 k-points, spin-polarised): 51 s to 2.8 min each on 16 vCPUs (AMD EPYC), summing to 14 min.", "Together these used 23 vCPU-hours."]}}